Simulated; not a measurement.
{"formula": "MoSeS", "space_group": "R3m", "property": "point defect", "of": {"defect": "S on Se's site"}, "method": {"name": "HSE06 supercell at one k-point, with the atoms held where r²SCAN+rVV10 left them after a search in PBEsol, and corrected for its size", "program": "VASP 6.6.1, with our DFT code for the band gap and the permittivities, and pydefect 0.10.1 for the correction", "known_error": "This sort of defect wasn't checked systematically, but donors' levels deeper than 0.1 eV were 0.3 eV from measured ones on average, and anion vacancies' 0.5 eV."}, "notes": ["Charges from +2 to −2 were calculated, in a supercell of 48 atoms whose images lie 9.8 Å apart. There, at one mean-value k-point, away from Γ, VASP relaxed twelve defect structures with PBEsol, and then, with r²SCAN+rVV10, the best at each charge that the defect held. A relaxation stops, often at its first step in the second functional, once it is predicted to gain under 4 meV more in the first or 8 meV in the second, and that gain is counted. One that runs out of steps may have up to 50 meV left. The size correction (after Kumagai and Oba) uses a static permittivity of 6.6 to 16.0 by axis.", "VASP then ran HSE06 on one of the defect's structures and on the perfect cell, with the atoms held. Those are the states that were stable in r²SCAN or might become so, and the hybrid hasn't tested any other charge. The valence-band top is the perfect cell's highest level, moved by r²SCAN's step from its k-point to the true top, and the gap of 1.4 eV is HSE06's by our DFT code.", "An electron that might trap itself beside it wasn't sought. Only the nearest neighbours are listed, so longer bonds may be left out."], "caution": "The crystal's structure or ground state is in some doubt; see the notes after the results.", "values": {"host_band_gap_eV": 1.37, "stable_charges": [0], "transition_levels": []}, "structure": {"cell": {"a": 3.24, "c": 19.014}, "sites": [["Mo", "3a", 0, 0, 0], ["Se", "3a", 0, 0, 0.4223], ["S", "3a", 0, 0, 0.2534]], "relaxed_in": "r²SCAN+rVV10", "starting_structure": "a calculated one from the Open Quantum Materials Database"}, "ground_state": {"method": "r²SCAN+rVV10", "program": "our DFT code", "energy_above_hull_meV_per_atom": 7, "magnetic_order": "none"}, "notes_on_the_results": {"notes": ["The defect is neutral at every Fermi level, with no level found in the gap. No positive state was found to be stable in the gap. No negative state was found to be stable in the gap.", "Counting from the valence-band top, the study from r²SCAN+rVV10's energies, in the same gap, has no level in the gap.", "At a charge of 0, it has 3 Mo at 2.40 Å, where Se had 3 Mo at 2.52 Å.", "The remaining notes are on the crystal's structure and ground state.", "At its size, the gap in r²SCAN+rVV10 is typically 20 to 40% too narrow, by our tests, and can be under half the real one."]}, "run_times": {"this_property": ["Our DFT code, r²SCAN single point, 2 runs (3 atoms): 4 s (196 k-points) and 4 s (722 k-points) on 4 vCPUs (AMD EPYC).", "Our DFT code, r²SCAN single point with band energies, 3 runs (3 atoms): from 3 s (196 k-points, bands at 37 k-points) to 7 s (432 k-points, bands at 4 k-points) on 4 vCPUs (AMD EPYC), summing to 15 s.", "Our DFT code, HSE06 single point with band energies (3 atoms, 432 k-points, bands at 3 k-points): 31 s on 16 vCPUs (AMD EPYC).", "Our DFT code, r²SCAN DFPT Γ-point phonons, permittivity and Born charges with their ground state (3 atoms, 338 k-points, further k-points of its own for the field's response): 37 s on 4 vCPUs (AMD EPYC).", "pydefect, finite-size charge corrections, 11 runs: 2 to 3 s each on 4 vCPUs (AMD EPYC), summing to 26 s.", "Its runs, timed or not, include those on the perfect crystal, and the semilocal search for the defect's structures."]}}